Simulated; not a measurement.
{"formula": "Cd4Al6O12Te", "space_group": "I-43m", "property": "electronic permittivity and Born charges", "method": {"name": "HSE06 perturbation theory, with the ions held, on the structure from r²SCAN", "program": "dft", "known_error": "In our tests of HSE06 on 19 crystals without moments, the electronic permittivity was typically 2% from the measured one, and at worst 35% too low."}, "notes": ["The indices and the reflectance, at normal incidence, hold well below the gap and above the vibrations, and the polarisability is by Clausius and Mossotti's relation.", "Tensors have x along a and y in the plane of a and b, and a Born tensor is that of the atom at its site's listed position, with a row for each direction of the field.", "The structure's stability wasn't tested in HSE06.", "The values leave out spin–orbit coupling.", "The remaining notes are on the crystal's structure and ground state.", "The gap in r²SCAN is typically 20 to 30% too narrow, by our tests.", "With spin–orbit coupling a gap in r²SCAN is usually too narrow, so it needn't be nearer the real one than the gap without."], "values": {"electronic_permittivity": 3.15, "refractive_index": 1.77, "principal_refractive_indices": [1.774, 1.774, 1.774], "birefringence": 0.0, "reflectance_below_the_gap": 0.078, "electronic_polarisability_Å3_per_formula_unit": 36.0, "electronic_permittivity_tensor": [[3.15, 0, 0], [0, 3.15, 0], [0, 0, 3.15]], "born_charges_e": [{"site": "Cd", "mean": 2.22, "tensor": [[2.22, 0.17, 0.17], [0.17, 2.22, 0.17], [0.17, 0.17, 2.22]]}, {"site": "Al", "mean": 2.62, "tensor": [[2.56, 0, 0], [0, 2.66, -0.34], [0, 0.34, 2.66]]}, {"site": "O", "mean": -1.95, "tensor": [[-1.8, 0.45, -0.1], [0.45, -1.8, -0.1], [0.11, 0.11, -2.27]]}, {"site": "Te", "mean": -1.17}]}, "structure": {"cell": {"a": 8.977}, "sites": [["Cd", "8c", 0.1799, 0.1799, 0.1799], ["Al", "12d", 0.25, 0.5, 0], ["O", "24g", 0.1436, 0.1436, 0.4207], ["Te", "2a", 0, 0, 0]], "relaxed_in": "r²SCAN", "starting_structure": "a calculated one from the Materials Project"}, "ground_state": {"method": "r²SCAN", "program": "dft", "energy_above_hull_meV_per_atom": 0, "magnetic_order": "none"}, "run_times": {"this_property": ["HSE06 single point (23 atoms, 2×2×2 k-mesh): 14 s on 16 vCPUs (AMD EPYC).", "HSE06 DFPT permittivity and Born charges with their ground state (23 atoms, 2×2×2 k-mesh, further k-points of its own for the field's response): 36 s on 16 vCPUs (AMD EPYC).", "Together these used 13 vCPU-minutes."]}}